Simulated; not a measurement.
{"formula": "Ti6Ge5", "space_group": "Ibam", "property": "Raman spectrum", "method": {"name": "harmonic modes at Γ, from force constants by perturbation theory in r²SCAN", "program": "The DFT code, with our own scripts for the modes and their symmetries", "known_error": "In our tests on 8 metals, half of 23 measured Raman lines were met within 2.1%, but three were 13 to 15% off."}, "notes": ["Only a few kinds of bond are examined in naming a mode's motion, so it may also stretch others.", "The lines' areas aren't calculated.", "The k-points can move a metal's low modes far: in our tests a denser mesh raised one by half in one metal, and made a large imaginary one real in another."], "caution": "Some of these results are doubtful; see the notes after them.", "structure": {"cell": {"a": 7.933, "b": 16.88, "c": 5.21}, "sites": [["Ti", "8g", 0, 0.3086, 0.25], ["Ti", "8j", 0.1132, 0.142, 0], ["Ti", "8j", 0.242, 0.4372, 0], ["Ge", "4a", 0, 0, 0.25], ["Ge", "8j", 0.0974, 0.5678, 0], ["Ge", "8j", 0.2005, 0.7892, 0]], "relaxed_in": "r²SCAN", "starting_structure": "a measured one from the Crystallography Open Database"}, "values": {"lines_allowed_by_symmetry": 33, "strongest_line_cm-1": null, "strongest_line_percent_of_area": null, "strongest_line_efficiency_1e-9_per_cm_per_sr": null, "total_efficiency_1e-9_per_cm_per_sr": null, "lines": [{"frequency_cm-1": 94, "symmetry": "B1g", "kinetic_energy_and_motion": "Ge 51%, Ti 49%"}, {"frequency_cm-1": 96, "symmetry": "B3g", "kinetic_energy_and_motion": "Ge 68%, Ti 32%; stretches Ge–Ge"}, {"frequency_cm-1": 115, "symmetry": "Ag", "kinetic_energy_and_motion": "Ti 54%, Ge 46%"}, {"frequency_cm-1": 117, "symmetry": "B3g", "kinetic_energy_and_motion": "Ge 73%, Ti 27%"}, {"frequency_cm-1": 117, "symmetry": "B2g", "kinetic_energy_and_motion": "Ge 83%, Ti 17%; stretches Ge–Ge"}, {"frequency_cm-1": 127, "symmetry": "B2g", "kinetic_energy_and_motion": "Ge 68%, Ti 32%"}, {"frequency_cm-1": 134, "symmetry": "B1g", "kinetic_energy_and_motion": "Ge 53%, Ti 47%"}, {"frequency_cm-1": 139, "symmetry": "Ag", "kinetic_energy_and_motion": "Ge 56%, Ti 44%; stretches Ge–Ge and Ti–Ge"}, {"frequency_cm-1": 140, "symmetry": "B1g", "kinetic_energy_and_motion": "Ti 64%, Ge 36%"}, {"frequency_cm-1": 141, "symmetry": "Ag", "kinetic_energy_and_motion": "Ti 66%, Ge 34%"}, {"frequency_cm-1": 154, "symmetry": "B3g", "kinetic_energy_and_motion": "Ti 55%, Ge 45%"}, {"frequency_cm-1": 157, "symmetry": "B2g", "kinetic_energy_and_motion": "Ge 96%; stretches Ge–Ge and Ti–Ge"}, {"frequency_cm-1": 166, "symmetry": "B3g", "kinetic_energy_and_motion": "Ti 76%, Ge 24%; stretches Ti–Ge"}, {"frequency_cm-1": 174, "symmetry": "B2g", "kinetic_energy_and_motion": "Ti 76%, Ge 24%; stretches Ti–Ge"}, {"frequency_cm-1": 181, "symmetry": "Ag", "kinetic_energy_and_motion": "Ge 89%"}, {"frequency_cm-1": 182, "symmetry": "B1g", "kinetic_energy_and_motion": "Ge 69%, Ti 31%"}, {"frequency_cm-1": 210, "symmetry": "B3g", "kinetic_energy_and_motion": "Ti 86%"}, {"frequency_cm-1": 216, "symmetry": "B1g", "kinetic_energy_and_motion": "Ge 68%, Ti 32%"}, {"frequency_cm-1": 217, "symmetry": "B2g", "kinetic_energy_and_motion": "Ti 81%, Ge 19%; stretches Ti–Ge"}, {"frequency_cm-1": 231, "symmetry": "B1g", "kinetic_energy_and_motion": "Ge 67%, Ti 33%"}, {"frequency_cm-1": 232, "symmetry": "Ag", "kinetic_energy_and_motion": "Ge 62%, Ti 38%"}, {"frequency_cm-1": 241, "symmetry": "B3g", "kinetic_energy_and_motion": "Ge 59%, Ti 41%; stretches Ti–Ge"}, {"frequency_cm-1": 248, "symmetry": "B1g", "kinetic_energy_and_motion": "Ti 67%, Ge 33%"}, {"frequency_cm-1": 256, "symmetry": "Ag", "kinetic_energy_and_motion": "Ti 54%, Ge 46%; stretches Ti–Ge"}, {"frequency_cm-1": 256, "symmetry": "B1g", "kinetic_energy_and_motion": "Ge 55%, Ti 45%; stretches Ti–Ge"}, {"frequency_cm-1": 276, "symmetry": "B3g", "kinetic_energy_and_motion": "Ti 83%, Ge 17%; stretches Ti–Ge"}, {"frequency_cm-1": 279, "symmetry": "B2g", "kinetic_energy_and_motion": "Ti 90%; stretches Ti–Ge"}, {"frequency_cm-1": 283, "symmetry": "Ag", "kinetic_energy_and_motion": "Ti 86%; stretches Ti–Ge"}, {"frequency_cm-1": 296, "symmetry": "Ag", "kinetic_energy_and_motion": "Ti 86%; stretches Ti–Ge"}, {"frequency_cm-1": 302, "symmetry": "B1g", "kinetic_energy_and_motion": "Ti 64%, Ge 36%; stretches Ti–Ge"}, {"frequency_cm-1": 334, "symmetry": "B1g", "kinetic_energy_and_motion": "Ti 85%, Ge 15%"}, {"frequency_cm-1": 347, "symmetry": "Ag", "kinetic_energy_and_motion": "Ti 61%, Ge 39%; stretches Ti–Ge"}, {"frequency_cm-1": 379, "symmetry": "B1g", "kinetic_energy_and_motion": "Ti 84%, Ge 16%; stretches Ti–Ge"}], "optical_modes_by_where_symmetry_allows_them": {"Raman": "9Ag + 11B1g + 6B2g + 7B3g", "infrared": "6B1u + 9B2u + 10B3u", "neither Raman nor infrared": "5Au"}}, "ground_state": {"method": "r²SCAN", "program": "dft", "energy_above_hull_meV_per_atom": 15, "magnetic_order": "none"}, "notes_on_the_results": {"notes": ["In r²SCAN the crystal has no gap, so any laser would be in resonance.", "A separate calculation of its harmonic spectrum, by frozen waves, found no imaginary mode at its own wavevectors."]}, "run_times": {"this_property": ["r²SCAN DFPT Γ-point phonons with their ground state (22 atoms, 320 k-points): 3.1 h on 16 vCPUs (AMD EPYC)."]}}